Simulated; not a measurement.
{"formula": "Rh5Ge7", "space_group": "I4mm", "property": "barrier to an atom's migration", "of": {"atom": "Ge", "mechanism": "interstitial", "path": "the easiest that leads in all three directions"}, "method": {"name": "r²SCAN in a supercell, on paths from nudged elastic bands in the learned potential PET-MAD", "program": "The DFT code, with UPET 0.3.1 and ASE 3.30 for the paths", "known_error": ""}, "notes": ["The barrier is the least energy, above the lowest form of one isolated interstitial, at which the hops that were found join into one network in three directions. The energy to make the interstitial, its binding to other defects, and zero-point motion are left out.", "The supercell has 48 atoms and repeats every 10.0 Å, with the crystal's lattice held. The interstitial is neutral, since the crystal is a metal.", "The potential's own figures and the hops' lengths come from structures that the learned potential PET-MAD relaxed and DFT didn't. The potential was trained on r²SCAN.", "An element's sites are numbered in the order in which the structure lists them.", "The search follows a limited number of forms and hops, and can miss a lower path.", "Fixed settings of the search for hops, unless a run says otherwise: BFGS relaxes the defect's forms to 0.015 eV/Å or for 150 steps, whichever comes first. Each hop is first relaxed halfway along, in up to 5 of the roomiest ways past the atoms in between. Only hops that may bear on a barrier, and a few more, get a band, by one of those ways. Another way gets one only if its middle lies below that band's top, so a lower way can be missed. A band starts with 5 to 9 images between its ends, and has springs of 1 eV/Å² and the improved tangent. FIRE moves it to 0.3 eV/Å or for 25 steps, and then, with its top image climbing and looser limits for the others, to 0.04 eV/Å or for 80 steps. A band that passes a resting place is split there. A top image that hasn't settled is then moved on its own, by BFGS. A hop is given up if its ends relax to other places, if over 0.12 eV/Å is left on its top image, or if an atom jumps over 2.2 Å between images. In a larger cell BFGS relaxes each form and saddle to 0.01 eV/Å or for 110 steps, with a saddle kept from moving along its unstable mode, or along its band if none is found. It counts as lost there if its fastest atom's distance to one of its 4 nearest neighbours changes by over 0.3 Å. Any band still running 120 minutes into the search is stopped, and so is any relaxation at 180 minutes.", "Fixed settings of the denser bands in PET-MAD: up to 12 hops that still have no saddle, and may decide the easiest path or the barrier that was asked for, get such bands from two starts, and keep the lower. Those have 7 to 35 images between their ends, whatever number the run has set, and springs of 5 eV/Å². FIRE moves them whole for up to 250 steps, and only then do their top images climb, by BFGS. They are given up 220 minutes into the search, and in this potential the search's other two limits on time are 180 minutes longer than usual.", "Fixed settings of DFT's correction of a hop: it takes up to 10 quasi-Newton steps, which start from the potential's force constants and move no atom over 0.2 Å. They end once the next is predicted to change the energy by under 0.02 eV, or 0.06 after the last that is allowed, and that change is added. A saddle whose first forces reach 0.15 eV/Å (rms) is also tested by a step off it, if any step is left."], "caution": "Some of these results are doubtful; see the notes after them.", "structure": {"cell": {"a": 8.003, "c": 6.069}, "sites": [["Rh", "2a", 0, 0, 0], ["Rh", "8d", 0.2488, 0, 0.3432], ["Ge", "2a", 0, 0, 0.6098], ["Ge", "4b", 0, 0.5, 0.0949], ["Ge", "8c", 0.2145, 0.2145, 0.0146]], "relaxed_in": "r²SCAN", "starting_structure": "a calculated one from the Alexandria database"}, "values": {"barrier_in_all_three_directions_eV": 0.33, "hops_calculated_in_DFT": [{"between": "form B and form A", "length_Å": 1.61, "direction": "in the bc plane", "saddle_above_the_lowest_form_eV": 0.09}, {"between": "form B and form C", "atoms_move_by_Å": [1.72, 1.11], "saddle_above_the_lowest_form_eV": 0.33}, {"between": "form A and form C", "atoms_move_in_step": false, "atoms_move_by_Å": [1.86, 1.61, 1.11], "saddle_above_the_lowest_form_eV": 0.33}, {"between": "form B and form C", "atoms_move_in_step": false, "atoms_move_by_Å": [1.73, 1.57], "saddle_above_the_lowest_form_eV": 0.33}, {"between": "form C and form C", "atoms_move_by_Å": [1.57, 1.11, 0.82], "saddle_above_the_lowest_form_eV": 0.34}], "energy_above_the_lowest_form_eV": {"form B": 0.0, "form A": 0.04, "form C": 0.28}, "neighbours_of_the_atom_that_moves_farthest": {"at_the_limiting_saddle": "4 Ge at 2.45 to 2.73 Å and 3 Rh at 2.50 to 2.55 Å", "nearest_other_atom_there": "Rh at 3.00 Å"}, "by_the_learned_potential_alone": {"barrier_in_all_three_directions_without_size_correction_eV": 0.49, "energies_along_the_limiting_hop_without_size_correction_eV": [0.19, 0.38, 0.49, 0.44, 0.4, 0.44, 0.33], "limiting_hop_bows_by_Å": 0.5}}, "ground_state": {"method": "r²SCAN", "program": "dft", "energy_above_hull_meV_per_atom": 69, "magnetic_order": "none"}, "notes_on_the_results": {"notes": ["As the potential relaxes it in this supercell, without DFT, the interstitial can rest in several forms. Form A is a pair of Ge atoms 2.88 Å apart, in place of one on a site of Ge2. Form B, which is 0.19 eV higher, is at (0.23, 0.50, 0.26), with 5 Ge at 2.45 to 2.78 Å and 4 Rh at 2.48 to 2.63 Å. Form C, which is 0.33 eV higher, is a pair of Ge atoms 2.56 Å apart, in place of one on a site of Ge3.", "The potential's figures are counted from its own lowest form, which it puts 0.19 eV below the one that is lowest in r²SCAN.", "The barrier isn't corrected for the strain between the defect and its periodic copies, which is often worth 0.1 eV. The potential's correction, from a cell of 288 atoms (16.6 Å), wasn't applied, since the potential misses r²SCAN's energy for a form or saddle here by over 0.2 eV. With the larger cell's energies, the potential's own barrier would go from 0.49 to 0.59 eV. No elastic band was run there, and its forms and saddles were only relaxed again, so one of them may have turned into another.", "In the potential, and before any correction for the cell's size, the limiting hop has a resting place on the way, 0.09 eV below the saddle.", "On the potential's interstitial and saddle, r²SCAN found forces of 0.16 eV/Å (rms). Relaxing them in r²SCAN moved atoms by up to 0.31 Å. That took 1 step for the interstitial and 7 steps for the saddle.", "The easiest path takes 0.35 eV with a size correction, by a calculation that rests partly on structures which only the potential relaxed. The barrier in three directions comes out the lower only by the two calculations' errors.", "In the supercell the potential has 0.43 eV for the saddle that limits its own easiest path, and on the same structures, with no atom moved, a second potential, PET-OMat, has 0.29 eV."]}, "run_times": {"this_property": ["The learned potential PET-MAD, relaxations and nudged elastic bands for an interstitial's hops, then single points of the smaller cell in PET-OMat (49 atoms, at least 6 paths, minima and saddles relaxed again with 289 atoms): 4.8 min on 16 vCPUs (AMD EPYC).", "The learned potential PET-MAD, finite-difference Hessian to precondition DFT's steps, 8 runs (49 atoms): 32 to 36 s each on 4 vCPUs (Intel Xeon), summing to 4.5 min.", "r²SCAN single point, 30 runs (49 atoms, 4×4×4 k-mesh): 38 s to 4.3 min each on 16 vCPUs, summing to 69 min.", "Together these used 20 vCPU-hours."]}}